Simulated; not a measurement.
{"material": "amorphous Hf₁O₁.₂₂N₀.₅₂ on SiGe", "family": "amorphous insulators on silicon, germanium and other cubic channels", "design": {"channel": "SiGe", "host": "Hf", "guest": null, "share": 0.2, "nitrogen": 0.3}, "what": "one periodic stack of amorphous Hf₁O₁.₂₂N₀.₅₂ and SiGe(001), with two interfaces", "formula": "Hf45Ge44N28O64Si44", "method": "A stack is periodic, with two abrupt interfaces on SiGe(001), and has no native oxide, interlayer, hydrogen or fixed charge. The insulator has just enough extra anions to take the electrons of the faces' cut bonds. The channel is an unstrained, ordered cell of eight atoms, and not a random alloy. The insulator was melted and quenched between the faces by the learned potential PET-MAD, with every mass set to 25 u, under restraints that keep the channel whole, its back bonds free of anions, the anions apart and the film unpolarised. Then r²SCAN relaxed it for up to about eight steps at one k-point, with the channel's inner planes held, and lined up the two sides by the potentials at their atoms. The insulator's edges are medians over 6 cells of the glass alone, which PET-MAD quenched and r²SCAN relaxed. They are from PBE0 with 1/ε∞ of exact exchange, in one snapshot of PET-MAD's zero-point and 300 K vibrations. The channel's edges are HSE06's at r²SCAN's lattice, with the valence edge raised as spin–orbit coupling raises r²SCAN's. The code is our DFT code, but for the channel's lattice and spin–orbit shift and the glass's ε∞, which are VASP's.", "check_against_measurements": {"summary": "This method failed its check, against internal photoemission from one group on 12 channels and photoemission from seven groups on silicon. Between channels, a change in the insulator's conduction edge over the channel's valence edge was 0.68 eV off (root mean square), where 0.5 was allowed and predicting no change gives 0.70. A change of insulator was 0.69 eV off for electrons, against 0.64, and 0.87 for holes, against 0.92. Without silica, both were about twice as far off as predicting no change. Against internal photoemission, the conduction edges of insulators other than silica lay 0.5 eV too low on silicon, on average, and 0.5 eV too high on germanium. Barriers for holes were 0.7 eV too high on average, and Al₂O₃'s and HfO₂'s on silicon 0.9 to 2.3 eV too high. Nine of the alloy channels weren't compared, SiGe among them. The channel's gap, which the barrier for electrons subtracts, is unchecked, as are the density, the permittivity and the bonds.", "properties": {}}, "caveats": ["The potential feels no long-range field, and it sets where the ions near the interface end up, and so the interface's dipole. Melting eight pairs again in r²SCAN moved their mean barriers by up to 0.7 eV, and the standard errors leave that out.", "A stack has a gap if r²SCAN gives it over 0.3 eV at its one k-point. The others are averaged in, and the mean is unsound if they are the majority.", "By our own rule, a cell is partly crystallised if its cations' strongest Bragg peak is over half a perfect crystal's. Glassy ones have 0.15 to 0.4 of it, and some lie between.", "The hybrid's gaps of these glasses can miss those of real films by about 2 eV either way. Silica's is 9.9 eV against a measured 8.9 (Afanas'ev and Stesmans, 2000)."], "this_stack": {"electron_barrier_ev": 1.379, "hole_barrier_ev": 2.047, "r2scan_gap_at_one_k_point_ev": 0.374}, "mean_of_all_stacks": {"electron_barrier_ev": 1.677, "hole_barrier_ev": 1.75, "percent_with_a_gap": 50.0}, "partly_crystallised": false, "strongest_bragg_peak_of_the_cations": 0.223, "mean_atom_of_the_channel_faces": {"bonds_to_insulator_anions": 1.875, "bonds_to_insulator_cations": 0.062, "bonds_along_the_face": 0.0, "share_with_under_four_bonds": 0.125}, "largest_force_left_ev_angstrom": 0.068, "quench_ps": 13.8, "structure_from_learned_potential": {"lattice_angstrom": [[11.106, 0.0, 0.0], [0.0, 11.106, 0.0], [0.0, 0.0, 31.298]], "sites_fractional": [["Si", 0.9847, 0.9677, 0.4487], ["Ge", 0.2825, 0.2769, 0.4385], ["Si", 0.0344, 0.5166, 0.4507], ["Ge", 0.239, 0.7122, 0.448], ["Si", 0.5243, 0.0091, 0.4365], ["Ge", 0.7283, 0.221, 0.4451], ["Si", 0.4933, 0.4779, 0.4429], ["Ge", 0.7604, 0.7599, 0.4518], ["Si", 0.1248, 0.3822, 0.3998], ["Ge", 0.3889, 0.1275, 0.3958], ["Si", 0.125, 0.8651, 0.4037], ["Ge", 0.3871, 0.621, 0.3992], ["Si", 0.6262, 0.3695, 0.3988], ["Ge", 0.8877, 0.1177, 0.4026], ["Si", 0.6375, 0.8707, 0.3971], ["Ge", 0.8903, 0.628, 0.4048], ["Si", 0.0045, 0.2508, 0.357], ["Ge", 0.2464, 0.9984, 0.3577], ["Si", 0.0054, 0.7491, 0.356], ["Ge", 0.2496, 0.5039, 0.3548], ["Si", 0.5073, 0.253, 0.3525], ["Ge", 0.7542, 0.0043, 0.3547], ["Si", 0.506, 0.7513, 0.3554], ["Ge", 0.7552, 0.5042, 0.3584], ["Si", 0.1223, 0.125, 0.3105], ["Ge", 0.3778, 0.375, 0.3105], ["Si", 0.1223, 0.625, 0.3105], ["Ge", 0.3778, 0.875, 0.3105], ["Si", 0.6223, 0.125, 0.3105], ["Ge", 0.8778, 0.375, 0.3105], ["Si", 0.6223, 0.625, 0.3105], ["Ge", 0.8778, 0.875, 0.3105], ["Si", 0.0027, 0.0, 0.2661], ["Ge", 0.2472, 0.25, 0.2661], ["Si", 0.0027, 0.5, 0.2661], ["Ge", 0.2472, 0.75, 0.2661], ["Si", 0.5027, 0.0, 0.2661], ["Ge", 0.7472, 0.25, 0.2661], ["Si", 0.5027, 0.5, 0.2661], ["Ge", 0.7472, 0.75, 0.2661], ["Si", 0.1223, 0.375, 0.2218], ["Ge", 0.3778, 0.125, 0.2218], ["Si", 0.1223, 0.875, 0.2218], ["Ge", 0.3778, 0.625, 0.2218], ["Si", 0.6223, 0.375, 0.2218], ["Ge", 0.8778, 0.125, 0.2218], ["Si", 0.6223, 0.875, 0.2218], ["Ge", 0.8778, 0.625, 0.2218], ["Si", 0.0027, 0.25, 0.1774], ["Ge", 0.2472, 0.0, 0.1774], ["Si", 0.0027, 0.75, 0.1774], ["Ge", 0.2472, 0.5, 0.1774], ["Si", 0.5027, 0.25, 0.1774], ["Ge", 0.7472, 0.0, 0.1774], ["Si", 0.5027, 0.75, 0.1774], ["Ge", 0.7472, 0.5, 0.1774], ["Si", 0.1223, 0.125, 0.1331], ["Ge", 0.3778, 0.375, 0.1331], ["Si", 0.1223, 0.625, 0.1331], ["Ge", 0.3778, 0.875, 0.1331], ["Si", 0.6223, 0.125, 0.1331], ["Ge", 0.8778, 0.375, 0.1331], ["Si", 0.6223, 0.625, 0.1331], ["Ge", 0.8778, 0.875, 0.1331], ["Si", 0.9969, 0.0108, 0.0872], ["Ge", 0.2386, 0.2557, 0.0899], ["Si", 0.9946, 0.5109, 0.0867], ["Ge", 0.2376, 0.754, 0.0909], ["Si", 0.496, 0.0104, 0.0899], ["Ge", 0.7432, 0.2527, 0.0857], ["Si", 0.5043, 0.4994, 0.0856], ["Ge", 0.7482, 0.7441, 0.0885], ["Si", 0.1168, 0.3844, 0.045], ["Ge", 0.3695, 0.1382, 0.0463], ["Si", 0.1114, 0.8749, 0.0468], ["Ge", 0.3736, 0.641, 0.0476], ["Si", 0.6119, 0.3643, 0.0367], ["Ge", 0.8825, 0.1435, 0.0384], ["Si", 0.6129, 0.8734, 0.0516], ["Ge", 0.8697, 0.6281, 0.0367], ["Si", 0.9872, 0.2997, 0.9921], ["Ge", 0.2621, 0.981, 0.0079], ["Si", 0.976, 0.7889, 0.996], ["Ge", 0.2653, 0.4958, 0.0053], ["Si", 0.448, 0.2692, 0.99], ["Ge", 0.7447, 0.9894, 0.0088], ["Si", 0.469, 0.7914, 0.0036], ["Ge", 0.7476, 0.4787, 0.9899], ["Hf", 0.7369, 0.2291, 0.8354], ["Hf", 0.0269, 0.2159, 0.698], ["Hf", 0.9737, 0.903, 0.7964], ["O", 0.3215, 0.5862, 0.9054], ["Hf", 0.1838, 0.8809, 0.6001], ["N", 0.6754, 0.093, 0.7941], ["N", 0.4024, 0.501, 0.5552], ["O", 0.7064, 0.5844, 0.8187], ["O", 0.2551, 0.9639, 0.5452], ["O", 0.5896, 0.33, 0.846], ["N", 0.878, 0.3906, 0.9699], ["O", 0.2739, 0.2287, 0.5739], ["Hf", 0.7708, 0.7566, 0.7474], ["Hf", 0.2414, 0.9561, 0.8446], ["Hf", 0.4992, 0.3086, 0.6917], ["Hf", 0.1453, 0.6827, 0.7813], ["Hf", 0.55, 0.4827, 0.8064], ["O", 0.7828, 0.1012, 0.5787], ["O", 0.5642, 0.5431, 0.4812], ["O", 0.0615, 0.356, 0.8498], ["Hf", 0.9795, 0.0632, 0.8801], ["N", 0.3732, 0.9014, 0.8846], ["Hf", 0.4525, 0.0143, 0.672], ["N", 0.8267, 0.576, 0.7429], ["Hf", 0.4333, 0.2232, 0.8507], ["O", 0.5459, 0.8977, 0.6381], ["O", 0.807, 0.986, 0.8847], ["O", 0.6799, 0.4321, 0.6711], ["Hf", 0.3203, 0.5499, 0.679], ["O", 0.6669, 0.2335, 0.7078], ["O", 0.1222, 0.4906, 0.5692], ["N", 0.4218, 0.1886, 0.6467], ["O", 0.0536, 0.0209, 0.4896], ["O", 0.6148, 0.1013, 0.4639], ["Hf", 0.5091, 0.033, 0.7696], ["Hf", 0.7641, 0.4918, 0.6199], ["O", 0.5241, 0.0169, 0.5444], ["O", 0.2319, 0.2131, 0.4859], ["N", 0.7543, 0.2561, 0.5004], ["O", 0.859, 0.2324, 0.8845], ["N", 0.6642, 0.5172, 0.9403], ["O", 0.1442, 0.535, 0.6664], ["O", 0.2235, 0.5438, 0.82], ["Hf", 0.9329, 0.1646, 0.6036], ["O", 0.4639, 0.6371, 0.7971], ["O", 0.1648, 0.1076, 0.8776], ["N", 0.9469, 0.0903, 0.8193], ["O", 0.4338, 0.4323, 0.6444], ["O", 0.347, 0.3963, 0.7159], ["Hf", 0.5665, 0.5835, 0.5437], ["O", 0.0499, 0.753, 0.9535], ["N", 0.1442, 0.2606, 0.7597], ["O", 0.528, 0.5872, 0.8743], ["O", 0.0433, 0.8379, 0.6346], ["Hf", 0.4153, 0.3384, 0.5876], ["Hf", 0.6743, 0.9398, 0.8361], ["O", 0.6244, 0.8049, 0.8836], ["N", 0.8593, 0.8835, 0.9824], ["O", 0.1736, 0.0987, 0.6943], ["O", 0.3091, 0.7402, 0.499], ["O", 0.8885, 0.2125, 0.7427], ["N", 0.9997, 0.6881, 0.8229], ["N", 0.8275, 0.3546, 0.7988], ["O", 0.3058, 0.3125, 0.8854], ["N", 0.4175, 0.1736, 0.9469], ["Hf", 0.0156, 0.7226, 0.8899], ["O", 0.4317, 0.6956, 0.6789], ["N", 0.6402, 0.9904, 0.9606], ["O", 0.5679, 0.278, 0.568], ["O", 0.6339, 0.6284, 0.6126], ["O", 0.0965, 0.0582, 0.5946], ["Hf", 0.2459, 0.5926, 0.5389], ["Hf", 0.247, 0.1042, 0.7537], ["Hf", 0.9854, 0.5809, 0.7059], ["O", 0.0002, 0.2236, 0.5439], ["O", 0.7947, 0.8281, 0.8099], ["Hf", 0.1497, 0.1228, 0.5297], ["O", 0.6013, 0.7373, 0.7279], ["Hf", 0.8857, 0.5376, 0.8064], ["N", 0.0716, 0.2777, 0.9458], ["N", 0.5274, 0.8726, 0.8035], ["N", 0.9083, 0.08, 0.67], ["N", 0.1478, 0.5935, 0.4749], ["Hf", 0.7108, 0.6089, 0.8861], ["O", 0.8742, 0.8812, 0.4609], ["O", 0.3884, 0.3717, 0.8068], ["O", 0.391, 0.3832, 0.4596], ["N", 0.2824, 0.6153, 0.7394], ["O", 0.5151, 0.7048, 0.9646], ["N", 0.3895, 0.906, 0.9824], ["O", 0.4209, 0.1608, 0.7295], ["Hf", 0.4782, 0.0057, 0.9301], ["O", 0.1433, 0.9743, 0.7816], ["O", 0.942, 0.3915, 0.6969], ["Hf", 0.9944, 0.2583, 0.8], ["Hf", 0.0422, 0.4376, 0.6208], ["N", 0.8796, 0.3508, 0.6009], ["Hf", 0.4498, 0.7615, 0.8506], ["O", 0.8424, 0.725, 0.9057], ["Hf", 0.2243, 0.1882, 0.9301], ["O", 0.5924, 0.4212, 0.7503], ["O", 0.2431, 0.7225, 0.5824], ["Hf", 0.9433, 0.8853, 0.6835], ["N", 0.8625, 0.9335, 0.7433], ["Hf", 0.8667, 0.3642, 0.5314], ["Hf", 0.2473, 0.4275, 0.7684], ["O", 0.4357, 0.9296, 0.4658], ["Hf", 0.6046, 0.7468, 0.659], ["O", 0.2849, 0.7906, 0.8097], ["Hf", 0.4212, 0.7483, 0.7473], ["O", 0.5243, 0.7515, 0.543], ["O", 0.8507, 0.5007, 0.872], ["N", 0.0563, 0.8967, 0.8656], ["N", 0.3561, 0.0953, 0.8109], ["O", 0.1823, 0.0489, 0.9651], ["Hf", 0.7516, 0.8769, 0.9297], ["O", 0.9139, 0.5716, 0.6423], ["O", 0.0683, 0.5416, 0.9039], ["Hf", 0.7701, 0.083, 0.7224], ["N", 0.0228, 0.7556, 0.7316], ["O", 0.6041, 0.003, 0.7129], ["O", 0.5584, 0.0909, 0.8723], ["Hf", 0.6485, 0.1415, 0.5404], ["Hf", 0.9496, 0.3825, 0.9072], ["Hf", 0.4754, 0.5491, 0.9383], ["N", 0.093, 0.2688, 0.6399], ["O", 0.7869, 0.7879, 0.6792], ["O", 0.2979, 0.9672, 0.638], ["Hf", 0.7708, 0.381, 0.7275], ["N", 0.3898, 0.4115, 0.978], ["O", 0.3803, 0.9288, 0.7292], ["O", 0.7357, 0.4936, 0.5535], ["Hf", 0.2143, 0.4721, 0.8764], ["Hf", 0.235, 0.15, 0.6312], ["O", 0.0632, 0.5107, 0.7625], ["O", 0.954, 0.4465, 0.4859], ["Hf", 0.4168, 0.8851, 0.526]]}, "structure_after_r2scan": {"lattice_angstrom": [[11.106, 0.0, 0.0], [0.0, 11.106, 0.0], [0.0, 0.0, 31.298]], "sites_fractional": [["Si", 0.987, 0.9679, 0.4476], ["Ge", 0.2806, 0.2761, 0.439], ["Si", 0.0303, 0.514, 0.4502], ["Ge", 0.235, 0.7098, 0.4481], ["Si", 0.5261, 0.003, 0.4366], ["Ge", 0.7271, 0.2188, 0.4455], ["Si", 0.4926, 0.4777, 0.4431], ["Ge", 0.7623, 0.762, 0.4597], ["Si", 0.124, 0.38, 0.3988], ["Ge", 0.3872, 0.1237, 0.3963], ["Si", 0.1254, 0.8635, 0.4029], ["Ge", 0.387, 0.623, 0.3995], ["Si", 0.6257, 0.3674, 0.3992], ["Ge", 0.8857, 0.1174, 0.4026], ["Si", 0.643, 0.8625, 0.398], ["Ge", 0.8818, 0.6289, 0.4044], ["Si", 0.0025, 0.2497, 0.3566], ["Ge", 0.2456, 0.9967, 0.3572], ["Si", 0.0027, 0.7466, 0.3566], ["Ge", 0.2502, 0.504, 0.3552], ["Si", 0.5051, 0.2514, 0.3533], ["Ge", 0.7517, 0.0017, 0.3555], ["Si", 0.5063, 0.7526, 0.3555], ["Ge", 0.7532, 0.502, 0.358], ["Si", 0.1223, 0.125, 0.3105], ["Ge", 0.3778, 0.375, 0.3105], ["Si", 0.1223, 0.625, 0.3105], ["Ge", 0.3778, 0.875, 0.3105], ["Si", 0.6223, 0.125, 0.3105], ["Ge", 0.8778, 0.375, 0.3105], ["Si", 0.6223, 0.625, 0.3105], ["Ge", 0.8778, 0.875, 0.3105], ["Si", 0.0027, 0.0, 0.2661], ["Ge", 0.2472, 0.25, 0.2661], ["Si", 0.0027, 0.5, 0.2661], ["Ge", 0.2472, 0.75, 0.2661], ["Si", 0.5027, 0.0, 0.2661], ["Ge", 0.7472, 0.25, 0.2661], ["Si", 0.5027, 0.5, 0.2661], ["Ge", 0.7472, 0.75, 0.2661], ["Si", 0.1223, 0.375, 0.2218], ["Ge", 0.3778, 0.125, 0.2218], ["Si", 0.1223, 0.875, 0.2218], ["Ge", 0.3778, 0.625, 0.2218], ["Si", 0.6223, 0.375, 0.2218], ["Ge", 0.8778, 0.125, 0.2218], ["Si", 0.6223, 0.875, 0.2218], ["Ge", 0.8778, 0.625, 0.2218], ["Si", 0.0027, 0.25, 0.1774], ["Ge", 0.2472, 0.0, 0.1774], ["Si", 0.0027, 0.75, 0.1774], ["Ge", 0.2472, 0.5, 0.1774], ["Si", 0.5027, 0.25, 0.1774], ["Ge", 0.7472, 0.0, 0.1774], ["Si", 0.5027, 0.75, 0.1774], ["Ge", 0.7472, 0.5, 0.1774], ["Si", 0.1223, 0.125, 0.1331], ["Ge", 0.3778, 0.375, 0.1331], ["Si", 0.1223, 0.625, 0.1331], ["Ge", 0.3778, 0.875, 0.1331], ["Si", 0.6223, 0.125, 0.1331], ["Ge", 0.8778, 0.375, 0.1331], ["Si", 0.6223, 0.625, 0.1331], ["Ge", 0.8778, 0.875, 0.1331], ["Si", 0.9991, 0.008, 0.0874], ["Ge", 0.2412, 0.2535, 0.0904], ["Si", 0.9938, 0.5109, 0.0873], ["Ge", 0.2399, 0.7521, 0.0904], ["Si", 0.4956, 0.0099, 0.0904], ["Ge", 0.7457, 0.2503, 0.086], ["Si", 0.5053, 0.496, 0.0855], ["Ge", 0.7489, 0.7436, 0.0886], ["Si", 0.1146, 0.3803, 0.0466], ["Ge", 0.3671, 0.1328, 0.0455], ["Si", 0.1112, 0.8711, 0.0462], ["Ge", 0.3825, 0.6451, 0.0459], ["Si", 0.6134, 0.3589, 0.0369], ["Ge", 0.8858, 0.1405, 0.0381], ["Si", 0.6172, 0.8772, 0.0522], ["Ge", 0.8684, 0.6252, 0.0361], ["Si", 0.9894, 0.2969, 0.9929], ["Ge", 0.2609, 0.9753, 0.0071], ["Si", 0.9738, 0.784, 0.9967], ["Ge", 0.2804, 0.4805, 0.0123], ["Si", 0.4497, 0.2615, 0.9906], ["Ge", 0.7483, 0.9884, 0.008], ["Si", 0.4812, 0.7975, 0.0023], ["Ge", 0.7488, 0.4712, 0.9907], ["Hf", 0.7319, 0.2192, 0.8381], ["Hf", 0.0279, 0.2105, 0.6988], ["Hf", 0.9746, 0.8922, 0.7944], ["O", 0.316, 0.5711, 0.912], ["Hf", 0.184, 0.8769, 0.5998], ["N", 0.675, 0.0855, 0.795], ["N", 0.4012, 0.4959, 0.556], ["O", 0.704, 0.5716, 0.8201], ["O", 0.2551, 0.9596, 0.5449], ["O", 0.5885, 0.3266, 0.8459], ["N", 0.879, 0.384, 0.9703], ["O", 0.2725, 0.2242, 0.5743], ["Hf", 0.7708, 0.7468, 0.7467], ["Hf", 0.2398, 0.9497, 0.8449], ["Hf", 0.4979, 0.3035, 0.6923], ["Hf", 0.147, 0.6738, 0.7833], ["Hf", 0.5483, 0.475, 0.8056], ["O", 0.7809, 0.0988, 0.5791], ["O", 0.5629, 0.5402, 0.4819], ["O", 0.0595, 0.3489, 0.8497], ["Hf", 0.9753, 0.0447, 0.8805], ["N", 0.3749, 0.9002, 0.8839], ["Hf", 0.4521, 0.0079, 0.6725], ["N", 0.8268, 0.5659, 0.7441], ["Hf", 0.4319, 0.22, 0.8504], ["O", 0.5461, 0.8916, 0.6382], ["O", 0.8044, 0.968, 0.8867], ["O", 0.6806, 0.4222, 0.6709], ["Hf", 0.3192, 0.5441, 0.6798], ["O", 0.6654, 0.2268, 0.7089], ["O", 0.1203, 0.4883, 0.5688], ["N", 0.4195, 0.1828, 0.6468], ["O", 0.0573, 0.0219, 0.4879], ["O", 0.6156, 0.0967, 0.4633], ["Hf", 0.5114, 0.0278, 0.7699], ["Hf", 0.7639, 0.4849, 0.6202], ["O", 0.524, 0.0121, 0.5431], ["O", 0.2327, 0.2145, 0.487], ["N", 0.7534, 0.2519, 0.5007], ["O", 0.8621, 0.2203, 0.8847], ["N", 0.6597, 0.5082, 0.9418], ["O", 0.1437, 0.5277, 0.667], ["O", 0.2261, 0.5348, 0.8216], ["Hf", 0.9326, 0.1604, 0.6036], ["O", 0.4659, 0.6315, 0.7975], ["O", 0.1576, 0.0985, 0.8776], ["N", 0.9405, 0.0752, 0.8196], ["O", 0.4331, 0.4262, 0.6451], ["O", 0.3463, 0.3909, 0.7169], ["Hf", 0.5659, 0.5784, 0.5451], ["O", 0.0475, 0.7454, 0.9544], ["N", 0.1417, 0.2518, 0.7602], ["O", 0.5222, 0.5862, 0.8778], ["O", 0.0452, 0.8318, 0.6349], ["Hf", 0.4139, 0.3322, 0.5885], ["Hf", 0.6822, 0.93, 0.8352], ["O", 0.6225, 0.7999, 0.8814], ["N", 0.8562, 0.8758, 0.982], ["O", 0.1743, 0.0938, 0.6942], ["O", 0.3059, 0.7363, 0.4989], ["O", 0.8885, 0.2048, 0.743], ["N", 0.9996, 0.6729, 0.8242], ["N", 0.8262, 0.3426, 0.8001], ["O", 0.3011, 0.3028, 0.885], ["N", 0.4137, 0.1703, 0.9474], ["Hf", 0.0118, 0.7124, 0.8914], ["O", 0.4308, 0.6882, 0.6791], ["N", 0.6414, 0.9914, 0.9602], ["O", 0.5666, 0.2734, 0.5685], ["O", 0.6325, 0.6214, 0.6127], ["O", 0.096, 0.0525, 0.5943], ["Hf", 0.2467, 0.5885, 0.5395], ["Hf", 0.2482, 0.0969, 0.7539], ["Hf", 0.9862, 0.5737, 0.707], ["O", 0.9994, 0.2187, 0.5437], ["O", 0.7975, 0.815, 0.8086], ["Hf", 0.1503, 0.12, 0.5299], ["O", 0.6014, 0.7285, 0.7272], ["Hf", 0.885, 0.5255, 0.8079], ["N", 0.077, 0.2762, 0.9477], ["N", 0.5316, 0.866, 0.8025], ["N", 0.9087, 0.0734, 0.6699], ["N", 0.1437, 0.5909, 0.4736], ["Hf", 0.708, 0.5971, 0.8867], ["O", 0.8796, 0.88, 0.4618], ["O", 0.3884, 0.3633, 0.8065], ["O", 0.3864, 0.386, 0.4585], ["N", 0.2825, 0.6094, 0.7401], ["O", 0.5405, 0.7199, 0.9627], ["N", 0.3912, 0.9039, 0.9818], ["O", 0.4206, 0.1534, 0.7293], ["Hf", 0.4804, 0.0061, 0.9296], ["O", 0.1448, 0.9663, 0.7813], ["O", 0.9414, 0.3841, 0.6973], ["Hf", 0.9917, 0.2439, 0.8016], ["Hf", 0.0421, 0.4331, 0.621], ["N", 0.8803, 0.3459, 0.6009], ["Hf", 0.4531, 0.7591, 0.85], ["O", 0.8378, 0.7134, 0.9064], ["Hf", 0.2211, 0.1792, 0.9299], ["O", 0.5906, 0.4149, 0.7498], ["O", 0.2463, 0.7188, 0.5827], ["Hf", 0.9422, 0.8775, 0.683], ["N", 0.8612, 0.9264, 0.7427], ["Hf", 0.8663, 0.3604, 0.5314], ["Hf", 0.2445, 0.4185, 0.7691], ["O", 0.4378, 0.9225, 0.4655], ["Hf", 0.6028, 0.7403, 0.659], ["O", 0.2846, 0.7835, 0.8111], ["Hf", 0.4225, 0.742, 0.7474], ["O", 0.5212, 0.7455, 0.5437], ["O", 0.8455, 0.4867, 0.8739], ["N", 0.055, 0.8842, 0.8647], ["N", 0.3565, 0.0894, 0.8112], ["O", 0.1798, 0.0376, 0.9633], ["Hf", 0.7392, 0.8612, 0.9318], ["O", 0.9125, 0.5645, 0.6431], ["O", 0.065, 0.5323, 0.9044], ["Hf", 0.7718, 0.0769, 0.7212], ["N", 0.0196, 0.7486, 0.7331], ["O", 0.6048, 0.9975, 0.7128], ["O", 0.5618, 0.0932, 0.8727], ["Hf", 0.6477, 0.1373, 0.5406], ["Hf", 0.9495, 0.3726, 0.9074], ["Hf", 0.4771, 0.5569, 0.9422], ["N", 0.0923, 0.2635, 0.6401], ["O", 0.7864, 0.7792, 0.6787], ["O", 0.298, 0.9607, 0.6379], ["Hf", 0.771, 0.3721, 0.728], ["N", 0.3965, 0.4078, 0.9805], ["O", 0.3806, 0.9214, 0.7293], ["O", 0.7363, 0.4877, 0.5536], ["Hf", 0.2134, 0.4641, 0.8782], ["Hf", 0.2339, 0.1433, 0.6314], ["O", 0.066, 0.5033, 0.7626], ["O", 0.9489, 0.4424, 0.4844], ["Hf", 0.4162, 0.88, 0.5259]]}, "definitions": "The barrier for holes is the channel's valence edge less the insulator's, and that for electrons is the insulator's conduction edge less the channel's. By our own rule, the glass's valence edge passes over one filled level for every 20 anions, which in oxides usually puts it 0.2 to 0.7 eV under the highest, and with nitrogen can put it further. Its conduction edge passes over up to as many empty levels that are spread over fewer than ten atoms.", "run_times": ["r²SCAN and HSE06 on the channel's crystal in our DFT code (8 atoms): 40 s on 16 vCPUs (AMD EPYC).", "melt, quench and vibrations of the glass with PET-MAD, 6 runs (104 atoms): 945 to 2,884 s each on 4 vCPUs (AMD EPYC, Intel Xeon).", "r²SCAN relaxation of the glass in our DFT code, 6 runs (104 atoms): 218 to 362 s each on 16 vCPUs (AMD EPYC, Intel Xeon).", "levels of the glass in our DFT code, once with HSE06 and twice with dielectric-dependent PBE0, 6 runs (104 atoms): 527 to 971 s each on 16 vCPUs (AMD EPYC, Intel Xeon).", "melt and quench of the insulator on the channel with PET-MAD, 10 runs (225 atoms): 524 to 1,427 s each on 16 vCPUs (AMD EPYC, Intel Xeon).", "r²SCAN relaxation of the stack in our DFT code, 10 runs (225 atoms): 191 to 977 s each on 16 vCPUs (AMD EPYC, Intel Xeon)."]}